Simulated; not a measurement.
{"formula": "Ba2CoPdO6", "space_group": "C2/m", "property": "plasma frequency and Fermi velocity", "method": {"name": "r²SCAN+U (U = 2.3 eV on Co)", "program": "The DFT code and BoltzTraP2 26.3.1", "known_error": "In our tests on 28 metals, its plasma frequencies missed the measured ones by 13% in the median and were mostly too high, most of all in the magnets Fe and FeSn, at 1.7 and 2.6 times the measured."}, "notes": ["BoltzTraP2 interpolated the bands from 554 irreducible k-points. The sums over the Fermi surface are at 300 K, without spin–orbit coupling. The plasma frequency is Drude's, unscreened. All electrons are taken to have one mean free path λ, which isn't calculated. Correlations that make electrons heavier are left out.", "These figures depend on the U, and this method can leave a real Mott insulator metallic.", "These are the figures of the magnetic order that is given, and can change much with that order.", "The remaining notes are on the crystal's structure and ground state.", "r²SCAN+U can choose the wrong magnetic order, or give one to a crystal that really has none.", "With a U, an order of the d orbitals can distort a crystal far more than it really does."], "caution": "Some of these results are doubtful; see the notes after them.", "values": {"plasma_frequency_eV": 0.53, "rms_fermi_velocity_1e5_m_per_s": 0.58, "resistivity_times_mean_free_path_1e-16_ohm_m2": 113, "lowest_plasma_frequency_eV": 0.19, "highest_plasma_frequency_eV": 0.64, "resistivity_times_mean_free_path_along_best_axis_1e-16_ohm_m2": 78.5, "resistivity_times_mean_free_path_along_worst_axis_1e-16_ohm_m2": 570, "spin_polarisation_of_current_percent": -100}, "structure": {"cell": {"a": 9.797, "b": 5.773, "c": 10.165, "beta": 110.43}, "sites": [["Ba", "4i", 0.1218, 0, 0.3747], ["Ba", "4i", 0.2924, 0, 0.8715], ["Co", "2a", 0, 0, 0], ["Co", "2d", 0, 0.5, 0.5], ["Pd", "4i", 0.408, 0, 0.233], ["O", "4i", 0.1971, 0, 0.1127], ["O", "4i", 0.3943, 0, 0.6193], ["O", "8j", 0.0415, 0.2505, 0.8759], ["O", "8j", 0.1199, 0.2783, 0.6264]], "relaxed_in": "r²SCAN+U (U = 2.3 eV on Co)", "starting_structure": "a calculated one from the Alexandria database"}, "ground_state": {"method": "r²SCAN+U", "program": "dft", "energy_above_hull_meV_per_atom": 50, "magnetic_order": "ferrimagnetic", "kind_of_order_is_decided_in_this_method": false}, "notes_on_the_results": {"notes": ["The plasma frequency is 0.64 eV at 2° from a, 0.63 along b and 0.19 at 2° from the normal to the ab plane, with a root mean square of 0.53.", "The resistivity times λ is 78.5 × 10⁻¹⁶ Ω m² at 2° from a, 82.9 along b and 570 at 2° from the normal to the ab plane, with a harmonic mean of 113.", "The mean plasma frequency is 0.03 eV for the majority spin and 0.53 eV for the minority spin, which add in squares. In these sums the two spins have 0.00 and 0.44 states per eV and atom. With one relaxation time, the current's spin polarisation is 100%, in favour of the minority spin.", "A plasma frequency under 0.2 eV may be mostly the k-mesh's noise.", "The remaining notes are on the crystal's structure and ground state.", "The crystal's relaxation began in space group R-3m with 20 atoms in the primitive cell, and didn't keep that symmetry.", "The magnetic order is undecided, since the lowest states are too close to rank with confidence.", "The crystal comes out as a metal with its U, which suits insulators: a U favours moments, and an order of charges or orbitals that would open a gap can be missed."]}, "run_times": {"this_property": ["r²SCAN+U single point with band energies, 6 runs (20 atoms, 400 k-points, spin-polarised): from 58 s (bands at 78 k-points) to 1.7 min (bands at 320 k-points) on 16 vCPUs (AMD EPYC), summing to 8.1 min.", "BoltzTraP2, band interpolation and Boltzmann transport, 3 runs (20 atoms, 9 bands): from 4 s (78 irreducible k-points) to 4 s (554 irreducible k-points) on 4 vCPUs (AMD EPYC), summing to 12 s.", "Together these used 2.2 vCPU-hours."]}}